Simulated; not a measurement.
{"material": "Hf0.5Zr0.5O2 with Sc on 6.25% of the cation sites and compensating vacancies on 1.56% of the O sites, as a (001) film at -2% biaxial strain", "series": ["Hf0.5Zr0.5O2 with 2 X on cation sites and 1 anion vacancy, in a cell of 32 formula units, as a (001) film at -2% strain: the element X changes", "Hf0.5Zr0.5O2 with 2 Sc on cation sites and 1 anion vacancy, in a cell of 32 formula units, as a (001) film: the strain changes", "Fluorite oxides with 2 Sc on cation sites and 1 anion vacancy, in a cell of 32 formula units, as a (001) film at -2% strain: the host changes", "Hf0.5Zr0.5O2 with 2n Sc on cation sites and n anion vacancies, in a cell of 32 formula units, as a (001) film at -2% strain: the number n changes"], "method": "Plane-wave PAW DFT in our DFT code, with static nuclei, in a neutral periodic cell of 32 formula units, Hf15Zr15Sc2O63. Structures were searched with the learned potential PET-MAD, which also proposed the steps, and relaxed on r²SCAN+rVV10's forces at the k-point (¼, ¼, ¼). Values in r²SCAN, PBEsol and LDA are each relaxed again in that functional, on its own lattice, and HSE06's are single points on the r²SCAN+rVV10 structures. Energies, gaps and charges are taken on four k-points that include Γ, after a search for lower electronic states, which also tries spin in the main method, and in the others if the gap is narrow. A gap is between the last filled and the first empty level there, a defect's included. The smooth cutoff is centred at 570 eV, or 510 eV in HSE06. The film is a bulk cell with no surfaces, whose plane is held at this strain from the same composition's stress-free polar phase (positive is tensile). It can stretch and shear out of that plane. The polar phase's long axis is a, its polar and spacer layers alternate along b, and its polar axis is c. Space groups are those of the pure oxides. Each phase was tested for a plateau by relaxing its atoms further, towards 0.001 eV/Å, and then its cell if they moved, and any fall of over 0.5 meV per formula unit was kept. The cations are in one fixed quasi-random arrangement. Coordinations are Hoppe's effective ones, with their weighted bond lengths. PET-MAD tried each compensating vacancy or guest anion on each site in turn, separately in each stress-free phase. The search for the tetragonal phase leans against forms in which Hf and Zr lose their eighth bond, and of two searches for a sevenfold phase, one that keeps it whole is preferred to one that half collapses. Each rival phase is clamped to the same plane, in the lowest of the orientations that fit it best. The polar phase has the film's named orientation, and is listed again in its own lowest one, which is the fair match for its rivals. Lattices are in the first one's axes. The orientations that are tried follow the pure phase's shape and symmetry, so with dopants or vacancies an untried one can lie lower. The other methods keep the main one's orientations, which needn't be their lowest, as the functionals differ in how far they favour a denser one. A phase that wasn't found may last in an orientation that fits less well. Two cells' levels are lined up by the mean electrostatic potential at their O atoms. There is no vibrational, surface or interface energy.", "known_errors": ["The checks against measurements give mean differences, for r²SCAN+rVV10 unless another method is named. Our marks were set beforehand. A value's is in brackets, and changes between compositions or stresses have to be within 50% of their size, with 80% going the right way.", "The polar phase's lattice constants, against measured ones of HfO2 with Ce, Y or Zr and of ZrO2: 0.6% off on 16 values (mark 1%). This met our marks.", "The HSE06 gap, against a film of Hf0.5Zr0.5O2: 6% too high on 1 value (mark 10%). This met our marks.", "The tetragonal phase's energy over the monoclinic's at 0 K, against the heats of that change in hot HfO2 and ZrO2: 28% too high on 2 values (mark 30%); the change is 98% off. This missed our marks.", "Whether the dopants with which one lab found a high remanent polarisation (Y, La, Sr, Ba, Nd, Sm and Er) favour polar over monoclinic HfO2, at 6.25%, more than those with a low one (Al, Ga, In, Mg, Co and Ni): 42 of 42 pairs go the right way. This met our marks. The order within either group wasn't tested.", "Which way HfO2's phases move with more Y, Sr, Ba, Mg or Ce, against experiment: 5 of 6 go the right way. This met our marks. The wrong one is Mg's.", "Other dopants weren't checked, nor the effects of vacancies or strain.", "VASP's r²SCAN+rVV10 differs by 6% on 23 energies (of 36 meV per formula unit on average).", "In undoped crystals, on 33 energies (of 47 meV per formula unit on average), the differences from the RPA are 6% for r²SCAN+rVV10, 33% for r²SCAN, 13% for PBEsol, 35% for LDA and 50% for HSE06.", "A doped cell's stress-free phases are searched twice, the second time harder. So a lower form may remain.", "Another quasi-random arrangement of the dopants changed 84 energies between phases by 24% on average, and 28 meV per formula unit at most."], "doubts": ["Some of these results are doubtful; see the notes after them."], "energy_over_the_polar_phase_meV_per_formula_unit": {"monoclinic (P2₁/c)": {"r²SCAN+rVV10": -28.2, "r²SCAN": -43.2, "PBEsol": -42.9, "LDA": -30.5, "HSE06": -50.0, "methods_agree_on_the_sign": "yes"}, "antipolar orthorhombic (Pbca)": {"r²SCAN+rVV10": -45.6, "r²SCAN": -40.9, "PBEsol": -41.4, "LDA": -45.1, "HSE06": -42.7, "methods_agree_on_the_sign": "yes"}, "tetragonal (P4₂/nmc)": {"r²SCAN+rVV10": 24.5, "r²SCAN": 31.2, "PBEsol": 22.4, "LDA": 4.6, "HSE06": 25.7, "methods_agree_on_the_sign": "yes"}, "non-polar orthorhombic (Pbcn)": {"r²SCAN+rVV10": 72.3, "r²SCAN": 33.7, "PBEsol": 69.4, "HSE06": 8.5, "methods_agree_on_the_sign": "yes among these, but there is no value in LDA"}, "best-oriented polar": {"r²SCAN+rVV10": -25.6, "r²SCAN": -24.4, "PBEsol": -24.3, "LDA": -25.9, "HSE06": -28.6, "methods_agree_on_the_sign": "yes"}}, "lowest_of_these": {"r²SCAN+rVV10": "antipolar", "r²SCAN": "monoclinic", "PBEsol": "monoclinic or antipolar (within 2 meV)", "LDA": "antipolar", "HSE06": "monoclinic"}, "changes": {"from": "Hf0.5Zr0.5O2 with Sc on 6.25% of the cation sites and compensating vacancies on 1.56% of the O sites, as a (001) film at 0% biaxial strain", "the monoclinic (P2₁/c) phase's energy over that of the polar phase in the film's named orientation, in meV per formula unit": {"r²SCAN+rVV10": 4.7, "r²SCAN": 3.3, "PBEsol": 5.6, "LDA": 7.2, "HSE06": 4.6, "methods_agree_on_the_sign": "yes"}, "the antipolar orthorhombic (Pbca) phase's energy over that of the polar phase in the film's named orientation, in meV per formula unit": {"r²SCAN+rVV10": -33.4, "r²SCAN": -32.5, "PBEsol": -31.6, "LDA": -33.2, "HSE06": -37.3, "methods_agree_on_the_sign": "yes"}, "the tetragonal (P4₂/nmc) phase's energy over that of the polar phase in the film's named orientation, in meV per formula unit": {"r²SCAN+rVV10": -15.9, "r²SCAN": -12.1, "PBEsol": -17.3, "LDA": -25.7, "HSE06": -16.9, "methods_agree_on_the_sign": "yes"}, "the best-oriented polar phase's energy over that of the polar phase in the film's named orientation, in meV per formula unit": {"r²SCAN+rVV10": -25.6, "r²SCAN": -24.4, "PBEsol": -24.3, "LDA": -25.9, "HSE06": -28.6, "methods_agree_on_the_sign": "yes"}, "the polar phase's gap, in eV": {"r²SCAN+rVV10": 0.0, "r²SCAN": 0.01, "PBEsol": -0.01, "LDA": -0.01, "HSE06": 0.0, "methods_agree_on_the_sign": "too close to tell"}, "the polar phase's last filled and first empty levels, in eV": {"HSE06": [0.06, 0.06]}}, "phases": {"polar orthorhombic (Pca2₁)": {"search": "PET-MAD relaxed 17 starts, of which 17 kept this phase, and r²SCAN+rVV10 refined 1.", "r²SCAN+rVV10": {"a_b_c_A": [5.136, 4.939, 5.142], "angles_deg": [89.8, 89.8, 90.0], "volume_per_cation_site_A3": 32.61, "by_element": {"Sc": {"coordination": 6.3, "bond_A": 2.119, "bader_charge_e": 2.11}, "Hf": {"coordination": 6.8, "bond_A": 2.113, "bader_charge_e": 2.72}, "Zr": {"coordination": 6.7, "bond_A": 2.126, "bader_charge_e": 2.68}, "O": {"coordination": 3.4, "bond_A": 2.118, "bader_charge_e": -1.35}}, "mean_anion_shifts_from_fluorite_A": {"tetragonal_along_a": 0.328, "polar_along_c": 0.285, "antipolar_along_c": 0.283}, "mean_stress_in_the_plane_GPa": -9.9, "rms_shift_from_the_pure_phase_A": 0.09}, "r²SCAN": {"a_b_c_A": [5.152, 4.95, 5.154], "angles_deg": [89.8, 89.8, 90.0]}, "PBEsol": {"a_b_c_A": [5.128, 4.933, 5.136], "angles_deg": [89.8, 89.8, 90.0]}, "LDA": {"a_b_c_A": [5.083, 4.896, 5.097], "angles_deg": [89.8, 89.8, 90.0]}, "gap_eV": {"r²SCAN+rVV10": 3.88, "r²SCAN": 3.96, "PBEsol": 3.48, "LDA": 3.44, "HSE06": 5.03}, "lowest_sites_found": [{"what": "anion vacancy", "bonded_sites": ["Hf", "Sc", "Zr"], "nearest_dopant_A": 2.0}]}, "monoclinic (P2₁/c)": {"search": "PET-MAD relaxed 20 starts, of which 20 kept this phase, and r²SCAN+rVV10 refined 4.", "r²SCAN+rVV10": {"a_b_c_A": [5.136, 4.939, 5.355], "angles_deg": [98.0, 90.0, 90.0], "volume_per_cation_site_A3": 33.63, "by_element": {"Sc": {"coordination": 6.1, "bond_A": 2.109, "bader_charge_e": 2.1}, "Hf": {"coordination": 6.6, "bond_A": 2.106, "bader_charge_e": 2.71}, "Zr": {"coordination": 6.6, "bond_A": 2.118, "bader_charge_e": 2.67}, "O": {"coordination": 3.4, "bond_A": 2.112, "bader_charge_e": -1.35}}, "mean_stress_in_the_plane_GPa": -9.7}, "r²SCAN": {"a_b_c_A": [5.152, 4.95, 5.384], "angles_deg": [98.1, 90.0, 90.0]}, "PBEsol": {"a_b_c_A": [5.128, 4.933, 5.364], "angles_deg": [98.3, 90.0, 90.0]}, "LDA": {"a_b_c_A": [5.083, 4.896, 5.312], "angles_deg": [98.3, 90.0, 90.0]}, "gap_eV": {"r²SCAN+rVV10": 4.03, "r²SCAN": 4.09, "PBEsol": 3.6, "LDA": 3.54, "HSE06": 5.18}, "last_filled_and_first_empty_levels'_shifts_from_the_polar_phase_eV": {"HSE06": [-0.15, 0.0]}, "lowest_sites_found": [{"what": "anion vacancy", "bonded_sites": ["Hf", "Sc", "Zr"], "nearest_dopant_A": 2.0}]}, "antipolar orthorhombic (Pbca)": {"search": "PET-MAD relaxed 17 starts, of which 17 kept this phase, and r²SCAN+rVV10 refined 1.", "r²SCAN+rVV10": {"a_b_c_A": [5.136, 4.939, 5.244], "angles_deg": [90.4, 89.8, 90.0], "volume_per_cation_site_A3": 33.25, "by_element": {"Sc": {"coordination": 6.3, "bond_A": 2.141, "bader_charge_e": 2.11}, "Hf": {"coordination": 6.8, "bond_A": 2.131, "bader_charge_e": 2.73}, "Zr": {"coordination": 6.7, "bond_A": 2.143, "bader_charge_e": 2.69}, "O": {"coordination": 3.4, "bond_A": 2.135, "bader_charge_e": -1.35}}, "mean_stress_in_the_plane_GPa": -0.3}, "r²SCAN": {"a_b_c_A": [5.152, 4.95, 5.254], "angles_deg": [90.4, 89.8, 90.0]}, "PBEsol": {"a_b_c_A": [5.128, 4.933, 5.237], "angles_deg": [90.4, 89.8, 90.0]}, "LDA": {"a_b_c_A": [5.083, 4.896, 5.197], "angles_deg": [90.4, 89.8, 90.0]}, "gap_eV": {"r²SCAN+rVV10": 3.99, "r²SCAN": 4.07, "PBEsol": 3.61, "LDA": 3.56, "HSE06": 5.15}, "last_filled_and_first_empty_levels'_shifts_from_the_polar_phase_eV": {"HSE06": [-0.17, -0.05]}, "lowest_sites_found": [{"what": "anion vacancy", "bonded_sites": ["Hf", "Sc", "Zr"], "nearest_dopant_A": 2.0}]}, "tetragonal (P4₂/nmc)": {"search": "PET-MAD relaxed 18 starts, of which 18 kept this phase, and r²SCAN+rVV10 refined 2.", "r²SCAN+rVV10": {"a_b_c_A": [5.136, 4.939, 5.1], "angles_deg": [90.4, 90.1, 90.0], "volume_per_cation_site_A3": 32.34, "by_element": {"Sc": {"coordination": 6.7, "bond_A": 2.149, "bader_charge_e": 2.12}, "Hf": {"coordination": 6.8, "bond_A": 2.129, "bader_charge_e": 2.73}, "Zr": {"coordination": 7.0, "bond_A": 2.154, "bader_charge_e": 2.7}, "O": {"coordination": 3.5, "bond_A": 2.142, "bader_charge_e": -1.36}}, "mean_stress_in_the_plane_GPa": -7.7, "rms_shift_from_the_pure_phase_A": 0.1, "share_of_Hf_and_Zr_with_eight_bonds_of_those_that_vacancies_allow": 1}, "r²SCAN": {"a_b_c_A": [5.152, 4.95, 5.113], "angles_deg": [90.4, 90.2, 90.0]}, "PBEsol": {"a_b_c_A": [5.128, 4.933, 5.092], "angles_deg": [90.4, 90.1, 90.0]}, "LDA": {"a_b_c_A": [5.083, 4.896, 5.048], "angles_deg": [90.4, 90.1, 90.0]}, "gap_eV": {"r²SCAN+rVV10": 4.5, "r²SCAN": 4.53, "PBEsol": 4.02, "LDA": 3.97, "HSE06": 5.65}, "last_filled_and_first_empty_levels'_shifts_from_the_polar_phase_eV": {"HSE06": [-0.07, 0.54]}, "lowest_sites_found": [{"what": "anion vacancy", "bonded_sites": ["Hf", "Hf", "Sc", "Zr"], "nearest_dopant_A": 2.0}]}, "non-polar orthorhombic (Pbcn)": {"search": "PET-MAD relaxed 19 starts, of which 16 kept this phase, and r²SCAN+rVV10 refined 1.", "r²SCAN+rVV10": {"a_b_c_A": [5.136, 4.939, 5.684], "angles_deg": [89.8, 89.8, 90.0], "volume_per_cation_site_A3": 36.05, "by_element": {"Sc": {"coordination": 5.4, "bond_A": 2.069, "bader_charge_e": 2.12}, "Hf": {"coordination": 5.7, "bond_A": 2.068, "bader_charge_e": 2.72}, "Zr": {"coordination": 5.7, "bond_A": 2.088, "bader_charge_e": 2.7}, "O": {"coordination": 2.9, "bond_A": 2.078, "bader_charge_e": -1.36}}, "mean_stress_in_the_plane_GPa": -3.4}, "r²SCAN": {"a_b_c_A": [5.152, 4.95, 5.74], "angles_deg": [89.8, 90.0, 90.0]}, "PBEsol": {"a_b_c_A": [5.128, 4.933, 5.701], "angles_deg": [89.8, 89.8, 90.0]}, "gap_eV": {"r²SCAN+rVV10": 4.17, "r²SCAN": 4.22, "PBEsol": 3.88, "HSE06": 5.35}, "last_filled_and_first_empty_levels'_shifts_from_the_polar_phase_eV": {"HSE06": [-0.41, -0.09]}, "lowest_sites_found": [{"what": "anion vacancy", "bonded_sites": ["Hf", "Hf", "Sc"], "nearest_dopant_A": 2.0}]}, "best-oriented polar": {"search": "PET-MAD relaxed 18 starts, of which 18 kept this phase, and r²SCAN+rVV10 refined 1.", "r²SCAN+rVV10": {"a_b_c_A": [5.136, 4.939, 5.265], "angles_deg": [90.3, 89.8, 90.0], "volume_per_cation_site_A3": 33.39, "by_element": {"Sc": {"coordination": 6.2, "bond_A": 2.134, "bader_charge_e": 2.11}, "Hf": {"coordination": 6.7, "bond_A": 2.127, "bader_charge_e": 2.73}, "Zr": {"coordination": 6.6, "bond_A": 2.139, "bader_charge_e": 2.69}, "O": {"coordination": 3.4, "bond_A": 2.132, "bader_charge_e": -1.35}}, "mean_stress_in_the_plane_GPa": -1.3}, "r²SCAN": {"a_b_c_A": [5.152, 4.95, 5.28], "angles_deg": [90.3, 89.8, 90.0]}, "PBEsol": {"a_b_c_A": [5.128, 4.933, 5.256], "angles_deg": [90.3, 89.8, 90.0]}, "LDA": {"a_b_c_A": [5.083, 4.896, 5.212], "angles_deg": [90.3, 89.8, 90.0]}, "gap_eV": {"r²SCAN+rVV10": 3.9, "r²SCAN": 3.98, "PBEsol": 3.52, "LDA": 3.47, "HSE06": 5.06}, "last_filled_and_first_empty_levels'_shifts_from_the_polar_phase_eV": {"HSE06": [-0.08, -0.05]}}}, "r²SCAN+rVV10_structure_of_the_polar_phase": {"cell_A": [[10.272, 0.0, 0.0], [0.0, 9.878, 0.0], [0.035, 0.035, 10.284]], "fractional_positions": {"Sc": "0.0155 0.0061 0.0018; 0.2257 0.5280 0.2602", "Hf": "0.0175 0.0107 0.4971; 0.9821 0.2383 0.7486; 0.0166 0.5097 0.5014; 0.9826 0.7423 0.2492; 0.2657 0.2426 0.5001; 0.2663 0.7418 0.5007; 0.5003 0.2353 0.2610; 0.4845 0.2401 0.7510; 0.5132 0.5095 0.9985; 0.5147 0.5115 0.4980; 0.4811 0.7381 0.2482; 0.7337 0.0105 0.7524; 0.7691 0.2383 0.9986; 0.7699 0.2407 0.5012; 0.7676 0.7398 0.9983", "Zr": "0.9869 0.2412 0.2454; 0.0182 0.5089 0.0012; 0.9824 0.7427 0.7524; 0.2337 0.0117 0.2498; 0.2309 0.0070 0.7471; 0.2568 0.2342 0.9844; 0.2332 0.5092 0.7468; 0.2635 0.7408 0.9986; 0.5151 0.0095 0.0050; 0.5160 0.0061 0.5031; 0.4846 0.7399 0.7504; 0.7402 0.0066 0.2498; 0.7320 0.5104 0.2489; 0.7334 0.5081 0.7504; 0.7671 0.7406 0.5006", "O": "0.1349 0.1459 0.1219; 0.1218 0.1514 0.3738; 0.1289 0.1483 0.6218; 0.1178 0.1460 0.8687; 0.0920 0.4016 0.1746; 0.1837 0.4147 0.4363; 0.0631 0.4116 0.6815; 0.1854 0.4114 0.9276; 0.1252 0.6539 0.1263; 0.1174 0.6522 0.3770; 0.1308 0.6478 0.6245; 0.1180 0.6440 0.8749; 0.0642 0.9157 0.1922; 0.1879 0.9161 0.4349; 0.0633 0.9120 0.6766; 0.1833 0.9099 0.9274; 0.3800 0.1394 0.1300; 0.3727 0.1058 0.3759; 0.3814 0.1058 0.6254; 0.3687 0.0994 0.8747; 0.4276 0.3452 0.4185; 0.3152 0.3365 0.6806; 0.4295 0.3394 0.9311; 0.3759 0.5978 0.1260; 0.3690 0.6086 0.3763; 0.3810 0.6031 0.6234; 0.3687 0.6036 0.8741; 0.3194 0.8450 0.1759; 0.4354 0.8386 0.4301; 0.3156 0.8371 0.6799; 0.4362 0.8380 0.9340; 0.6369 0.1471 0.1288; 0.6249 0.1446 0.3800; 0.6322 0.1483 0.6279; 0.6169 0.1473 0.8784; 0.5531 0.4100 0.1802; 0.6791 0.4071 0.4277; 0.5631 0.4105 0.6784; 0.6816 0.4096 0.9331; 0.6272 0.6470 0.1245; 0.6175 0.6470 0.3743; 0.6298 0.6451 0.6240; 0.6192 0.6466 0.8757; 0.5619 0.9171 0.1886; 0.6869 0.9124 0.4352; 0.5640 0.9136 0.6852; 0.6826 0.9134 0.9359; 0.8828 0.1048 0.1244; 0.8721 0.1049 0.3751; 0.8807 0.1014 0.6236; 0.8664 0.1055 0.8723; 0.8191 0.3426 0.1783; 0.9334 0.3410 0.4295; 0.8147 0.3375 0.6796; 0.9355 0.3381 0.9301; 0.8802 0.6017 0.1256; 0.8685 0.6022 0.3745; 0.8811 0.6033 0.6259; 0.8676 0.6011 0.8761; 0.8122 0.8339 0.1811; 0.9349 0.8394 0.4314; 0.8118 0.8376 0.6852; 0.9321 0.8367 0.9325"}}, "notes_on_the_results": {"doubts": ["In LDA, the Pbcn phase relaxed to a structure nearer to the polar phase. It ended 0.08 Å rms from the pure polar phase, with 0 atoms over 0.7 Å from its sites, and 4% of the way to another variant of it."]}, "run_times": ["one phase's search with PET-MAD, and its r²SCAN+rVV10 relaxations in our DFT code, 5 runs (95 atoms): 687 to 1,662 s each on 4 vCPUs (AMD EPYC).", "one phase's search with PET-MAD, and its r²SCAN+rVV10 relaxations in our DFT code, 5 runs (95 atoms): 828 to 2,273 s each on 8 vCPUs (AMD EPYC).", "tighter r²SCAN+rVV10 relaxations of the phases in our DFT code, 7 runs (95 atoms): 60 to 369 s each on 8 vCPUs (AMD EPYC, Intel Xeon).", "one phase's r²SCAN+rVV10 relaxations in our DFT code as a clamped film, with starts and steps from PET-MAD, 6 runs (95 atoms): 198 to 514 s each on 8 vCPUs (AMD EPYC, Intel Xeon).", "r²SCAN+rVV10 single points in our DFT code, with a search for lower electronic states and Bader charges (95 atoms): 4,593 s on 8 vCPUs (Intel Xeon).", "the phases, bands and saddle relaxed again in r²SCAN, in our DFT code, with steps from PET-MAD (95 atoms): 1,415 s on 8 vCPUs (AMD EPYC).", "tighter r²SCAN relaxations of the phases in our DFT code (95 atoms): 843 s on 8 vCPUs (AMD EPYC).", "r²SCAN single points in our DFT code, with a search for lower electronic states (95 atoms): 2,541 s on 8 vCPUs (Intel Xeon).", "the phases, bands and saddle relaxed again in PBEsol, in our DFT code, with steps from PET-MAD (95 atoms): 3,203 s on 8 vCPUs (Intel Xeon).", "tighter PBEsol relaxations of the phases in our DFT code (95 atoms): 300 s on 8 vCPUs (AMD EPYC).", "PBEsol single points in our DFT code, with a search for lower electronic states (95 atoms): 222 s on 8 vCPUs (Intel Xeon).", "the phases, bands and saddle relaxed again in LDA, in our DFT code, with steps from PET-MAD (95 atoms): 1,343 s on 8 vCPUs (AMD EPYC).", "tighter LDA relaxations of the phases in our DFT code (95 atoms): 146 s on 8 vCPUs (AMD EPYC).", "LDA single points in our DFT code, with a search for lower electronic states (95 atoms): 188 s on 8 vCPUs (AMD EPYC).", "HSE06 single points in our DFT code, with a search for lower electronic states (95 atoms): 5,904 s on 16 vCPUs (AMD EPYC 9755)."]}